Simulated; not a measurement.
{"formula": "V12Ga3Ge", "space_group": "Pmmm", "property": "plasma frequency and Fermi velocity", "method": {"name": "r²SCAN", "program": "The DFT code and BoltzTraP2 26.3.1", "known_error": "In our tests on 28 metals, its plasma frequencies missed the measured ones by 13% in the median and were mostly too high, most of all in the magnets Fe and FeSn, at 1.7 and 2.6 times the measured."}, "notes": ["BoltzTraP2 interpolated the bands from 1160 irreducible k-points. The sums over the Fermi surface are at 300 K, without spin–orbit coupling. The plasma frequency is Drude's, unscreened. All electrons are taken to have one mean free path λ, which isn't calculated. Correlations that make electrons heavier are left out.", "These are the figures of the magnetic order that is given, and can change much with that order.", "The remaining notes are on the crystal's structure and ground state.", "r²SCAN can give a metal moments that are too large, or that the real one lacks, and can choose the wrong order."], "values": {"plasma_frequency_eV": 2.94, "rms_fermi_velocity_1e5_m_per_s": 2.05, "resistivity_times_mean_free_path_1e-16_ohm_m2": 12.5, "lowest_plasma_frequency_eV": 2.86, "highest_plasma_frequency_eV": 3.01, "resistivity_times_mean_free_path_along_best_axis_1e-16_ohm_m2": 11.9, "resistivity_times_mean_free_path_along_worst_axis_1e-16_ohm_m2": 13.4, "spin_polarisation_of_current_percent": -16}, "structure": {"cell": {"a": 4.753, "b": 4.759, "c": 9.493}, "sites": [["V", "2m", 0, 0.2496, 0], ["V", "2n", 0, 0.2517, 0.5], ["V", "2s", 0.5, 0, 0.1228], ["V", "2s", 0.5, 0, 0.3735], ["V", "4x", 0.2507, 0.5, 0.2518], ["Ga", "1f", 0.5, 0.5, 0], ["Ga", "2q", 0, 0, 0.2506], ["Ge", "1h", 0.5, 0.5, 0.5]], "relaxed_in": "r²SCAN", "starting_structure": "a calculated one from the Alexandria database"}, "ground_state": {"method": "r²SCAN", "program": "dft", "energy_above_hull_meV_per_atom": 37, "magnetic_order": "ferromagnetic"}, "notes_on_the_results": {"notes": ["The plasma frequency is 3.01 eV along b, 2.96 along a and 2.86 along c, with a root mean square of 2.94.", "The resistivity times λ is 11.9 × 10⁻¹⁶ Ω m² along b, 12.4 along a and 13.4 along c, with a harmonic mean of 12.5.", "The mean plasma frequency is 1.91 eV for the majority spin and 2.24 eV for the minority spin, which add in squares. In these sums the two spins have 0.37 and 0.68 states per eV and atom, with root-mean-square velocities of 2.24 and 1.94 × 10⁵ m/s. With one relaxation time, the current's spin polarisation is 16%, in favour of the minority spin."]}, "run_times": {"this_property": ["r²SCAN single point with band energies, 9 runs (16 atoms, 448 k-points, spin-polarised): from 35 s (bands at 180 k-points) to 78 s (bands at 320 k-points) on 16 vCPUs (AMD EPYC), summing to 8.7 min.", "BoltzTraP2, band interpolation and Boltzmann transport, 4 runs (16 atoms): from 10 s (31 bands, 80 irreducible k-points) to 26 s (32 bands, 1,160 irreducible k-points) on 4 vCPUs (AMD EPYC), summing to 61 s.", "Together these used 2.4 vCPU-hours."]}}